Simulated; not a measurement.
{"formula": "Pd6InGa", "space_group": "P4/mmm", "property": "electric field gradients and quadrupole couplings", "method": {"name": "r²SCAN", "program": "our DFT code", "known_error": "In our tests on 74 crystals, 83 quadrupole couplings of various elements lay typically 10% from the measured ones, and within 25% four times in five, though small ones can be far off."}, "notes": ["The gradients are for atoms at rest. Vzz is the tensor's principal value of largest size. A coupling is the size of eQVzz/h, for the isotope's tabulated quadrupole moment Q (Stone, IAEA, INDC(NDS)-0833, 2021). A site's number counts its element's sites in the structure's order.", "Spin–orbit coupling is left out, which can move the gradients at and beside In. In our tests it moved some heavy elements' by next to nothing, and Bi's in Bi₂Se₃ by over half."], "caution": "Some of these results are doubtful; see the notes after them.", "values": {"sites": {"Pd1": {"Vzz_1e21_V_per_m2": -4.9, "asymmetry": 0.0, "isotope": "105Pd", "quadrupole_coupling_size_MHz": 78.2, "highest_NQR_line_MHz": 23.5}, "Pd2": {"Vzz_1e21_V_per_m2": -3.05, "asymmetry": 0.0, "isotope": "105Pd", "quadrupole_coupling_size_MHz": 48.7, "highest_NQR_line_MHz": 14.6}, "Pd3": {"Vzz_1e21_V_per_m2": -4.67, "asymmetry": 0.15, "isotope": "105Pd", "quadrupole_coupling_size_MHz": 74.5, "highest_NQR_line_MHz": 22.3}, "In": {"Vzz_1e21_V_per_m2": 0.65, "asymmetry": 0.0, "isotope": "115In", "quadrupole_coupling_size_MHz": 12.1, "highest_NQR_line_MHz": 2.02}, "Ga": {"Vzz_1e21_V_per_m2": -0.32, "asymmetry": 0.0, "Vzz_axis": "along c", "isotope": "69Ga", "quadrupole_coupling_size_MHz": 1.34, "highest_NQR_line_MHz": 0.671}}}, "structure": {"cell": {"a": 3.964, "c": 7.804}, "sites": [["Pd", "1a", 0, 0, 0], ["Pd", "1b", 0, 0, 0.5], ["Pd", "4i", 0, 0.5, 0.2607], ["In", "1c", 0.5, 0.5, 0], ["Ga", "1d", 0.5, 0.5, 0.5]], "relaxed_in": "r²SCAN", "starting_structure": "a calculated one from the Alexandria database"}, "ground_state": {"method": "r²SCAN", "program": "our DFT code", "energy_above_hull_meV_per_atom": 48, "magnetic_order": "none"}, "notes_on_the_results": {"notes": ["By Löwdin's projections, Ga's p orbital along the axis of Vzz holds 0.69 electrons, and the two across it 0.69 each on average. These counts move charge from anions to cations, so they compare only between sites with like neighbours, and to about 0.03 electron. In our tests an imbalance of under 0.2 electron followed the gradient poorly.", "The gradient at Pd1, Pd2 and Pd3 is what is left of large parts that cancel. In our repeats of gradients over 0.3 × 10²¹ V/m² that passed our other checks, our DFT code's and VASP's sizes differed by over a quarter at 3 of 36 sites of Pd and 12 of 55 of Pt.", "At Pd1, Pd2, Pd3 and In, a coarser mesh of k-points may change the gradient by up to a quarter, or by 0.04 × 10²¹ V/m² where it is small."]}, "run_times": {"this_property": ["Our DFT code, r²SCAN single point with electric field gradients (8 atoms, 3,150 k-points): 13 s on 16 vCPUs (AMD EPYC).", "Our DFT code, r²SCAN single point with electric field gradients (8 atoms, 1,536 k-points): 30 s on 4 vCPUs (AMD EPYC).", "Our DFT code, r²SCAN single point (8 atoms, 810 k-points): 30 s on 4 vCPUs (AMD EPYC).", "Together these used 7.5 vCPU-minutes."]}}